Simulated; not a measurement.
{"material": "LaPt₂ on InGaP₂(110)", "family": "metallic compounds on III–V and II–VI semiconductors", "design": {"semiconductor": "InGaP2", "face": "(110)", "contact": "LaPt2"}, "name": "LaPt₂ on InGaP₂(110)", "semiconductor": "InGaP2", "semiconductor_face": "(110)", "contact": "LaPt2", "contact_structure": "relaxed from COD 1523578", "contact_space_group": "Fd-3m", "spin": "none, so any magnetic order is left out", "terminating_element": null, "segregated_element": null, "method": "Periodic cells of alternating semiconductor and contact, each with two interfaces and its own orientation of the contact, which takes the strain. The learned potential PET-MAD chose each cell's endings and arrangement. Our DFT code then relaxed all but the semiconductor's middle in r²SCAN (with that build's own PAW datasets, at 570 eV). That build's own runs of the bulk crystals set its energies and levels against tables of the crystals' lattices, energies of formation and HSE06 band edges. Those tables and the comparison with measurements were made beforehand, with older builds of our DFT code. A barrier joins r²SCAN's Fermi level to the bulk's HSE06 band edges through the electrostatic potential in that middle, with spin–orbit coupling in the valence edge. It and the interface energy are means of the cell's two interfaces. The interface energy is against the bulk semiconductor and the strained contact, whose strain energy is the learned potential's, at the chemical potentials given, which are in the middle of any range that is left free, and against the pure element for any added atoms. That with no reservoir has each cell at the potentials that favour it least, of those that the two crystals allow with the difference between the two mixed elements held as given. A relaxation has settled once its forces are under 0.12 eV/Å and the next step promises under 0.03 eV, or once they are under 0.35 eV/Å and two steps have gained under 0.03 eV.", "check_against_measurements": {"summary": "This method failed its comparison with measurements on such contacts. Against 47 published barriers of cleanly laid contacts on III–V crystals, nearly all pure metals and two on an antimony-covered face, it was 0.30 eV off (root mean square), and 0.19 eV too low on average. The difference between two contacts on one crystal was 0.22 eV off, which is worse than the 0.17 eV of predicting none, though the difference between two semiconductors under one metal did beat that. These compounds, the ordered alloys and interface energies are unchecked. So these values are this method's, and aren't known to be a real contact's.", "properties": {}}, "notes": ["every interface is clean and at 0 K; the search lets the outer 3 to 4 Å of each crystal mix, which for a reactive metal can take up most or all of the contact, as that may be only 11 Å thick", "the search is short and can miss the lowest arrangement, and the barriers have no image lowering or band bending", "the k-mesh is shifted to leave out the zone's centre, so states at a band's very edge aren't sampled; a negative barrier means that the Fermi level lies in the band, and its size is rough", "VASP supplied the band edges' small steps from the k-mesh to the true extrema, and the spin–orbit shift", "the two mixed elements' chemical potentials differ as the energies of formation of InP and GaP do, or as nearly as the contact allows", "InGaP₂ is an ordered crystal, which stands for the alloy with equal parts"], "caution": "Some of these results are doubtful; see the notes after them.", "electron_barrier_eV": 0.73, "hole_barrier_eV": 1.0, "hse06_band_gap_eV": 1.73, "interface_energy_J_per_m2": 0.17, "interface_energy_with_no_reservoir_J_per_m2": 0.77, "values_are": "means over the cells", "cells_without_a_result": 0, "barrier_standard_error_eV": 0.1, "barrier_standard_error_is": "from the difference between a cell's two interfaces", "chemical_potentials_against_the_elements_eV": {"In": -0.35, "Ga": -0.64, "P": -0.35, "La": -1.74, "Pt": -0.87}, "cells": [{"contact_face": "(110)", "contact_strains_percent": [3.3, 2.3], "area_angstrom2": 45.7, "formula": "Ga13In12La13P28Pt22", "electron_barrier_eV": 0.81, "hole_barrier_eV": 0.92, "interface_energy_J_per_m2": -0.06, "rough_electron_barriers_at_the_semiconductors_upper_and_lower_faces_from_the_field_in_its_middle_eV": [0.64, 0.98], "depth_of_the_deepest_atom_whose_bonding_differs_from_the_bulks_angstrom": 4.1, "k_mesh": [6, 4, 1], "largest_force_eV_per_angstrom": 0.089, "relaxation_settled": true, "thickest_mixed_layer_angstrom": 4.3, "contact_atoms": 35, "contact_atoms_over_3.6_angstrom_from_the_semiconductors": 18, "structure_from_the_learned_potential": {"lattice_angstrom": [[0.0, 5.714, 0.0], [-8.004, 0.0, 0.0], [-3.023, 2.551, 42.833]], "species": ["Pt", "Pt", "Pt", "Pt", "La", "P", "La", "Pt", "P", "Pt", "La", "P", "P", "Ga", "La", "Ga", "In", "In", "P", "P", "Ga", "P", "Ga", "P", "P", "In", "P", "In", "Ga", "P", "Ga", "P", "P", "In", "P", "In", "Ga", "P", "Ga", "P", "P", "In", "P", "In", "Ga", "P", "Ga", "P", "P", "P", "In", "In", "Ga", "P", "Ga", "P", "P", "In", "P", "In", "La", "Ga", "Pt", "P", "La", "Pt", "P", "Pt", "Pt", "La", "Pt", "Pt", "Pt", "La", "Pt", "La", "Pt", "Pt", "Pt", "La", "Pt", "La", "Pt", "Pt", "Pt", "La", "Pt", "La"], "cartesian_positions_angstrom": [[-0.841, 3.45, -16.456], [-5.143, 0.506, -16.391], [-3.245, 4.697, -15.084], [-3.221, 1.754, -14.984], [-6.126, 3.331, -15.002], [-1.574, 3.231, -14.326], [-0.559, 0.389, -13.959], [-5.217, 0.277, -13.666], [-6.498, 1.867, -12.479], [-0.352, 3.407, -12.298], [-3.428, 2.621, -11.938], [-1.744, 5.17, -11.473], [-5.047, 5.165, -11.426], [-6.403, 3.399, -10.662], [0.39, 0.604, -10.03], [-3.328, 0.103, -9.79], [-5.993, 3.008, -7.992], [-2.09, 2.619, -8.183], [-3.89, 4.424, -7.959], [-8.123, 4.339, -7.906], [-4.002, 0.0, -6.003], [-6.003, 1.308, -6.003], [-0.0, 0.0, -6.003], [-2.001, 1.308, -6.003], [-4.002, 4.406, -4.002], [-6.003, 2.857, -4.002], [-0.0, 4.406, -4.002], [-2.001, 2.857, -4.002], [-4.002, 0.0, -2.001], [-6.003, 1.308, -2.001], [-0.0, 0.0, -2.001], [-2.001, 1.308, -2.001], [-4.002, 4.406, 0.0], [-6.003, 2.857, 0.0], [-0.0, 4.406, 0.0], [-2.001, 2.857, 0.0], [-4.002, 0.0, 2.001], [-6.003, 1.308, 2.001], [-0.0, 0.0, 2.001], [-2.001, 1.308, 2.001], [-4.002, 4.406, 4.002], [-6.003, 2.857, 4.002], [-0.0, 4.406, 4.002], [-2.001, 2.857, 4.002], [-4.002, 0.0, 6.003], [-6.003, 1.308, 6.003], [-0.0, 0.0, 6.003], [-2.001, 1.308, 6.003], [-7.977, 4.406, 7.984], [-4.037, 4.389, 8.006], [-2.003, 2.9, 7.963], [-6.01, 2.81, 8.045], [-8.004, 5.737, 9.948], [-2.035, 1.241, 9.882], [-4.021, 5.666, 9.999], [-5.982, 1.327, 10.156], [-0.048, 4.301, 11.799], [-2.089, 2.645, 11.899], [-3.93, 4.549, 12.131], [-5.941, 2.827, 12.318], [-6.437, 5.789, 13.854], [-1.197, 4.667, 13.892], [-3.325, 5.896, 14.032], [-1.214, 1.547, 14.091], [-3.806, 3.044, 15.162], [-0.399, 3.115, 15.628], [-4.556, 0.24, 16.1], [-6.271, 4.482, 16.748], [-6.259, 1.707, 16.802], [-1.268, 5.936, 16.863], [0.004, 3.112, 18.351], [-3.909, 5.946, 18.279], [-1.949, 4.528, 19.748], [-4.749, 3.096, 19.223], [-1.943, 1.661, 19.74], [-6.938, 0.245, 19.626], [-7.948, 3.087, 21.029], [-4.057, 0.24, 20.951], [-5.98, 1.679, 22.35], [-1.022, 0.242, 22.343], [-5.974, 4.499, 22.336], [-3.063, 3.099, 22.305], [-4.035, 0.222, 23.692], [-7.902, 3.102, 23.752], [-1.974, 4.522, 24.957], [-4.867, 3.077, 25.225], [-1.976, 1.673, 24.903], [-6.974, 0.219, 25.028]]}, "structure_relaxed_in_r2scan": {"lattice_angstrom": [[0.0, 5.714, 0.0], [-8.004, 0.0, 0.0], [-2.976, 2.588, 42.782]], "species": ["Pt", "Pt", "Pt", "Pt", "La", "P", "La", "Pt", "P", "Pt", "La", "P", "P", "Ga", "La", "Ga", "In", "In", "P", "P", "Ga", "P", "Ga", "P", "P", "In", "P", "In", "Ga", "P", "Ga", "P", "P", "In", "P", "In", "Ga", "P", "Ga", "P", "P", "In", "P", "In", "Ga", "P", "Ga", "P", "P", "P", "In", "In", "Ga", "P", "Ga", "P", "P", "In", "P", "In", "La", "Ga", "Pt", "P", "La", "Pt", "P", "Pt", "Pt", "La", "Pt", "Pt", "Pt", "La", "Pt", "La", "Pt", "Pt", "Pt", "La", "Pt", "La", "Pt", "Pt", "Pt", "La", "Pt", "La"], "cartesian_positions_angstrom": [[-0.873, 3.389, -16.451], [-5.2, 0.472, -16.397], [-3.213, 4.726, -15.117], [-3.239, 1.726, -15.048], [-6.103, 3.291, -15.047], [-1.621, 3.211, -14.34], [-0.537, 0.36, -13.998], [-5.144, 0.219, -13.646], [-6.481, 1.875, -12.49], [-0.334, 3.43, -12.335], [-3.455, 2.703, -11.973], [-1.746, 5.201, -11.517], [-5.026, 5.212, -11.367], [-6.37, 3.402, -10.676], [0.36, 0.59, -10.041], [-3.28, 0.12, -9.764], [-5.985, 2.986, -8.026], [-2.095, 2.624, -8.194], [-3.891, 4.428, -7.952], [-8.122, 4.34, -7.905], [-4.002, 0.0, -6.003], [-6.003, 1.308, -6.003], [0.0, 0.0, -6.003], [-2.001, 1.308, -6.003], [-4.002, 4.406, -4.002], [-6.003, 2.857, -4.002], [0.0, 4.406, -4.002], [-2.001, 2.857, -4.002], [-4.002, 0.0, -2.001], [-6.003, 1.308, -2.001], [0.0, 0.0, -2.001], [-2.001, 1.308, -2.001], [-4.002, 4.406, 0.0], [-6.003, 2.857, 0.0], [0.0, 4.406, 0.0], [-2.001, 2.857, 0.0], [-4.002, 0.0, 2.001], [-6.003, 1.308, 2.001], [0.0, 0.0, 2.001], [-2.001, 1.308, 2.001], [-4.002, 4.406, 4.002], [-6.003, 2.857, 4.002], [0.0, 4.406, 4.002], [-2.001, 2.857, 4.002], [-4.002, 0.0, 6.003], [-6.003, 1.308, 6.003], [0.0, 0.0, 6.003], [-2.001, 1.308, 6.003], [-7.97, 4.407, 7.984], [-4.027, 4.394, 8.001], [-1.997, 2.902, 7.973], [-5.998, 2.811, 8.053], [-7.985, 5.742, 9.954], [-2.023, 1.252, 9.895], [-4.012, 5.679, 10.003], [-5.973, 1.338, 10.143], [-0.036, 4.303, 11.81], [-2.062, 2.673, 11.909], [-3.928, 4.565, 12.14], [-5.917, 2.832, 12.325], [-6.446, 5.808, 13.868], [-1.207, 4.712, 13.895], [-3.382, 5.825, 14.126], [-1.234, 1.564, 14.139], [-3.812, 3.012, 15.191], [-0.272, 3.173, 15.577], [-4.607, 0.244, 16.143], [-6.223, 4.446, 16.846], [-6.254, 1.738, 16.832], [-1.24, 5.917, 16.891], [-0.052, 3.086, 18.349], [-3.912, 5.929, 18.289], [-1.971, 4.501, 19.736], [-4.78, 3.068, 19.268], [-1.983, 1.672, 19.731], [-6.97, 0.215, 19.636], [-7.973, 3.074, 21.01], [-4.046, 0.224, 20.958], [-5.997, 1.669, 22.305], [-1.037, 0.219, 22.33], [-5.99, 4.485, 22.302], [-3.054, 3.08, 22.3], [-4.044, 0.218, 23.659], [-7.916, 3.097, 23.715], [-2.001, 4.492, 24.91], [-4.885, 3.067, 25.173], [-1.99, 1.679, 24.895], [-6.958, 0.234, 24.971]]}}, {"contact_face": "(100)", "contact_strains_percent": [2.3, -2.6], "area_angstrom2": 91.5, "formula": "Ga24In29La21P52Pt38", "electron_barrier_eV": 0.79, "hole_barrier_eV": 0.94, "interface_energy_J_per_m2": 0.32, "rough_electron_barriers_at_the_semiconductors_upper_and_lower_faces_from_the_field_in_its_middle_eV": [0.9, 0.68], "k_mesh": [4, 2, 1], "largest_force_eV_per_angstrom": 0.088, "relaxation_settled": true, "thickest_mixed_layer_angstrom": 2.8, "contact_atoms": 59, "contact_atoms_over_3.6_angstrom_from_the_semiconductors": 29, "structure_from_the_learned_potential": {"lattice_angstrom": [[-8.004, 0.0, 0.0], [-4.002, -11.427, 0.0], [4.261, 4.23, 39.991]], "species": ["La", "La", "La", "Pt", "Pt", "Pt", "Pt", "Pt", "Pt", "In", "La", "In", "P", "Pt", "Pt", "Pt", "In", "La", "La", "La", "P", "P", "P", "In", "In", "P", "P", "P", "Ga", "P", "Ga", "Ga", "Ga", "In", "In", "In", "P", "In", "P", "P", "P", "Ga", "P", "Ga", "P", "Ga", "P", "Ga", "P", "P", "In", "P", "In", "P", "In", "P", "In", "Ga", "P", "Ga", "P", "Ga", "P", "Ga", "P", "P", "In", "P", "In", "P", "In", "P", "In", "Ga", "P", "Ga", "P", "Ga", "P", "Ga", "P", "P", "In", "P", "In", "P", "In", "P", "In", "Ga", "P", "Ga", "P", "Ga", "P", "Ga", "P", "P", "P", "P", "P", "In", "In", "In", "In", "Ga", "Ga", "P", "P", "Ga", "Ga", "P", "P", "P", "P", "In", "P", "In", "In", "P", "La", "La", "In", "Pt", "Pt", "Pt", "Pt", "Pt", "La", "La", "La", "Pt", "Pt", "Pt", "Pt", "Pt", "Pt", "La", "La", "La", "Pt", "Pt", "Pt", "Pt", "Pt", "Pt", "La", "La", "La", "Pt", "Pt", "Pt", "Pt", "Pt", "Pt", "La", "La", "La", "Pt", "Pt", "Pt", "Pt", "Pt", "Pt"], "cartesian_positions_angstrom": [[-8.368, -9.545, -16.866], [-4.126, -5.593, -16.485], [-8.872, -2.421, -16.287], [-9.301, -6.614, -15.951], [-7.266, -4.743, -15.822], [-3.421, -0.929, -15.832], [-5.278, -10.533, -15.773], [-3.214, -8.632, -15.716], [-5.51, -2.671, -15.523], [-6.762, -0.198, -15.558], [-6.777, -7.422, -14.507], [-3.124, -3.392, -14.111], [-9.71, -9.699, -14.084], [-7.376, -10.256, -14.036], [-5.317, -4.884, -13.83], [-1.725, -1.032, -13.687], [-10.389, -6.794, -13.539], [-7.889, -4.037, -12.808], [-4.329, -9.781, -12.754], [-5.152, -0.977, -12.847], [-4.627, -6.64, -12.367], [-8.025, -1.216, -12.024], [-8.312, -6.795, -11.945], [-7.799, -9.209, -11.652], [-2.536, -2.128, -11.338], [-6.118, -4.173, -10.252], [-2.096, -4.346, -10.142], [-9.769, -10.29, -10.189], [-4.218, -5.622, -10.186], [-5.944, -10.06, -9.964], [-8.023, -5.612, -9.9], [-7.951, -0.064, -9.927], [-3.77, -0.236, -9.748], [-9.993, -8.636, -8.124], [-6.042, -2.922, -8.065], [-1.987, -2.926, -8.005], [-3.959, -6.96, -8.132], [-5.954, -8.495, -7.976], [-8.02, -7.008, -8.002], [-8.007, -1.324, -7.962], [-4.002, -1.437, -7.815], [-8.004, -5.714, -6.003], [-10.005, -10.119, -6.003], [-4.002, -5.714, -6.003], [-6.003, -10.119, -6.003], [-4.002, 0.0, -6.003], [-6.003, -4.406, -6.003], [-0.0, 0.0, -6.003], [-2.001, -4.406, -6.003], [-8.004, -7.021, -4.002], [-10.005, -8.57, -4.002], [-4.002, -7.021, -4.002], [-6.003, -8.57, -4.002], [-4.002, -1.308, -4.002], [-6.003, -2.857, -4.002], [-8.004, -1.308, -4.002], [-2.001, -2.857, -4.002], [-8.004, -5.714, -2.001], [-10.005, -10.119, -2.001], [-4.002, -5.714, -2.001], [-6.003, -10.119, -2.001], [-4.002, 0.0, -2.001], [-6.003, -4.406, -2.001], [-0.0, 0.0, -2.001], [-2.001, -4.406, -2.001], [-8.004, -7.021, 0.0], [-10.005, -8.57, 0.0], [-4.002, -7.021, 0.0], [-6.003, -8.57, 0.0], [-4.002, -1.308, 0.0], [-6.003, -2.857, 0.0], [-8.004, -1.308, 0.0], [-2.001, -2.857, 0.0], [-8.004, -5.714, 2.001], [-10.005, -10.119, 2.001], [-4.002, -5.714, 2.001], [-6.003, -10.119, 2.001], [-4.002, 0.0, 2.001], [-6.003, -4.406, 2.001], [-0.0, 0.0, 2.001], [-2.001, -4.406, 2.001], [-8.004, -7.021, 4.002], [-10.005, -8.57, 4.002], [-4.002, -7.021, 4.002], [-6.003, -8.57, 4.002], [-4.002, -1.308, 4.002], [-6.003, -2.857, 4.002], [-8.004, -1.308, 4.002], [-2.001, -2.857, 4.002], [-8.004, -5.714, 6.003], [-10.005, -10.119, 6.003], [-4.002, -5.714, 6.003], [-6.003, -10.119, 6.003], [-4.002, 0.0, 6.003], [-6.003, -4.406, 6.003], [-0.0, 0.0, 6.003], [-2.001, -4.406, 6.003], [-4.005, -7.088, 7.893], [-8.002, -7.062, 8.018], [-4.014, -1.3, 7.991], [-8.009, -1.269, 8.017], [-1.993, -2.81, 7.986], [-6.033, -2.86, 8.044], [-6.008, -8.626, 8.055], [-9.996, -8.603, 8.03], [-4.055, -5.647, 9.724], [-8.031, -5.702, 9.975], [-2.028, -4.41, 9.918], [-6.039, -4.399, 10.033], [-4.007, -0.066, 10.023], [-7.918, -0.111, 10.101], [-9.979, -10.157, 10.042], [-5.994, -10.13, 10.197], [-4.018, -6.877, 11.67], [-4.009, -1.514, 11.902], [-6.159, -8.067, 11.975], [-7.789, -1.523, 12.064], [-1.834, -3.111, 12.068], [-10.205, -8.788, 12.136], [-8.313, -6.798, 12.171], [-5.87, -3.792, 12.894], [-1.812, 0.249, 13.041], [-5.014, -0.491, 14.052], [-7.101, -6.195, 14.223], [-8.82, -4.162, 14.386], [-10.838, -9.967, 14.472], [-5.143, -8.323, 14.447], [-3.196, -2.834, 14.43], [-2.869, -6.181, 14.162], [-8.024, -8.862, 15.167], [-8.038, -1.578, 15.33], [-3.014, -0.459, 16.075], [-5.177, -2.314, 16.205], [-4.876, -10.221, 16.307], [-6.904, -4.37, 16.314], [-8.928, -6.21, 16.428], [-3.064, -8.099, 16.44], [-2.345, -3.597, 17.05], [-5.933, 0.422, 17.289], [-5.728, -6.904, 17.08], [-4.983, -4.174, 18.371], [-1.141, -0.64, 18.264], [-8.985, -8.172, 18.25], [-2.946, -6.25, 18.406], [-7.086, -2.412, 18.239], [-6.998, -10.032, 18.15], [-3.898, -1.462, 19.245], [-4.07, -9.107, 19.239], [-8.054, -5.219, 19.197], [-4.997, -6.192, 20.222], [-8.987, -2.403, 20.329], [-8.996, -10.006, 20.23], [-2.927, -4.356, 20.324], [-7.059, -0.466, 20.16], [-6.951, -8.118, 20.099], [-6.12, -3.317, 21.213], [-2.076, 0.541, 21.384], [-9.885, -7.268, 21.314], [-8.986, -4.211, 22.411], [-5.013, -0.581, 22.023], [-5.06, -8.14, 22.158], [-7.102, -6.181, 22.033], [-2.996, -2.416, 22.212], [-11.153, -10.097, 22.181]]}, "structure_relaxed_in_r2scan": {"lattice_angstrom": [[-8.004, 0.0, 0.0], [-4.002, -11.427, 0.0], [4.299, 4.245, 39.98]], "species": ["La", "La", "La", "Pt", "Pt", "Pt", "Pt", "Pt", "Pt", "In", "La", "In", "P", "Pt", "Pt", "Pt", "In", "La", "La", "La", "P", "P", "P", "In", "In", "P", "P", "P", "Ga", "P", "Ga", "Ga", "Ga", "In", "In", "In", "P", "In", "P", "P", "P", "Ga", "P", "Ga", "P", "Ga", "P", "Ga", "P", "P", "In", "P", "In", "P", "In", "P", "In", "Ga", "P", "Ga", "P", "Ga", "P", "Ga", "P", "P", "In", "P", "In", "P", "In", "P", "In", "Ga", "P", "Ga", "P", "Ga", "P", "Ga", "P", "P", "In", "P", "In", "P", "In", "P", "In", "Ga", "P", "Ga", "P", "Ga", "P", "Ga", "P", "P", "P", "P", "P", "In", "In", "In", "In", "Ga", "Ga", "P", "P", "Ga", "Ga", "P", "P", "P", "P", "In", "P", "In", "In", "P", "La", "La", "In", "Pt", "Pt", "Pt", "Pt", "Pt", "La", "La", "La", "Pt", "Pt", "Pt", "Pt", "Pt", "Pt", "La", "La", "La", "Pt", "Pt", "Pt", "Pt", "Pt", "Pt", "La", "La", "La", "Pt", "Pt", "Pt", "Pt", "Pt", "Pt", "La", "La", "La", "Pt", "Pt", "Pt", "Pt", "Pt", "Pt"], "cartesian_positions_angstrom": [[-8.4, -9.546, -16.846], [-4.158, -5.592, -16.528], [-8.849, -2.414, -16.37], [-9.29, -6.66, -15.978], [-7.265, -4.785, -15.866], [-3.399, -0.938, -15.866], [-5.337, -10.49, -15.794], [-3.306, -8.598, -15.712], [-5.536, -2.684, -15.515], [-6.832, -0.216, -15.508], [-6.694, -7.451, -14.527], [-3.106, -3.323, -14.166], [-9.758, -9.764, -14.094], [-7.384, -10.276, -14.022], [-5.245, -4.91, -13.83], [-1.602, -0.991, -13.747], [-10.442, -6.789, -13.593], [-7.81, -3.997, -12.892], [-4.353, -9.757, -12.728], [-5.185, -0.955, -12.816], [-4.657, -6.677, -12.333], [-8.048, -1.247, -11.958], [-8.335, -6.759, -12.01], [-7.809, -9.186, -11.675], [-2.554, -2.14, -11.402], [-6.125, -4.185, -10.259], [-2.114, -4.344, -10.135], [-9.765, -10.27, -10.156], [-4.221, -5.626, -10.175], [-5.941, -10.065, -9.953], [-8.046, -5.616, -9.927], [-7.951, -0.058, -9.919], [-3.758, -0.247, -9.763], [-9.988, -8.63, -8.115], [-6.046, -2.934, -8.078], [-2.001, -2.93, -8.014], [-3.96, -6.961, -8.115], [-5.951, -8.498, -7.975], [-8.019, -7.012, -8.007], [-8.01, -1.336, -7.957], [-4.012, -1.442, -7.812], [-8.004, -5.714, -6.003], [-10.005, -10.119, -6.003], [-4.002, -5.714, -6.003], [-6.003, -10.119, -6.003], [-4.002, 0.0, -6.003], [-6.003, -4.406, -6.003], [0.0, 0.0, -6.003], [-2.001, -4.406, -6.003], [-8.004, -7.021, -4.002], [-10.005, -8.57, -4.002], [-4.002, -7.021, -4.002], [-6.003, -8.57, -4.002], [-4.002, -1.308, -4.002], [-6.003, -2.857, -4.002], [-8.004, -1.308, -4.002], [-2.001, -2.857, -4.002], [-8.004, -5.714, -2.001], [-10.005, -10.119, -2.001], [-4.002, -5.714, -2.001], [-6.003, -10.119, -2.001], [-4.002, 0.0, -2.001], [-6.003, -4.406, -2.001], [0.0, 0.0, -2.001], [-2.001, -4.406, -2.001], [-8.004, -7.021, 0.0], [-10.005, -8.57, 0.0], [-4.002, -7.021, 0.0], [-6.003, -8.57, 0.0], [-4.002, -1.308, 0.0], [-6.003, -2.857, 0.0], [-8.004, -1.308, 0.0], [-2.001, -2.857, 0.0], [-8.004, -5.714, 2.001], [-10.005, -10.119, 2.001], [-4.002, -5.714, 2.001], [-6.003, -10.119, 2.001], [-4.002, 0.0, 2.001], [-6.003, -4.406, 2.001], [0.0, 0.0, 2.001], [-2.001, -4.406, 2.001], [-8.004, -7.021, 4.002], [-10.005, -8.57, 4.002], [-4.002, -7.021, 4.002], [-6.003, -8.57, 4.002], [-4.002, -1.308, 4.002], [-6.003, -2.857, 4.002], [-8.004, -1.308, 4.002], [-2.001, -2.857, 4.002], [-8.004, -5.714, 6.003], [-10.005, -10.119, 6.003], [-4.002, -5.714, 6.003], [-6.003, -10.119, 6.003], [-4.002, 0.0, 6.003], [-6.003, -4.406, 6.003], [0.0, 0.0, 6.003], [-2.001, -4.406, 6.003], [-4.003, -7.087, 7.895], [-8.004, -7.059, 8.005], [-4.013, -1.304, 7.987], [-8.002, -1.272, 8.014], [-1.99, -2.809, 7.986], [-6.028, -2.864, 8.051], [-6.01, -8.62, 8.063], [-9.994, -8.603, 8.032], [-4.042, -5.644, 9.733], [-8.033, -5.708, 9.973], [-2.018, -4.394, 9.928], [-6.036, -4.399, 10.044], [-4.003, -0.067, 10.027], [-7.918, -0.097, 10.097], [-9.975, -10.149, 10.044], [-5.993, -10.118, 10.199], [-3.993, -6.886, 11.666], [-4.028, -1.499, 11.925], [-6.156, -8.054, 11.998], [-7.802, -1.5, 12.054], [-1.855, -3.094, 12.088], [-10.16, -8.776, 12.158], [-8.307, -6.784, 12.168], [-5.87, -3.778, 12.893], [-1.823, 0.237, 13.028], [-4.965, -0.519, 14.17], [-7.064, -6.2, 14.257], [-8.802, -4.172, 14.374], [-10.871, -9.997, 14.451], [-5.127, -8.36, 14.446], [-3.225, -2.878, 14.458], [-2.918, -6.135, 14.166], [-8.05, -8.848, 15.181], [-8.024, -1.588, 15.33], [-2.965, -0.444, 16.124], [-5.152, -2.366, 16.265], [-4.839, -10.224, 16.336], [-6.893, -4.392, 16.325], [-8.984, -6.168, 16.418], [-3.072, -8.109, 16.418], [-2.314, -3.545, 17.058], [-5.922, 0.426, 17.312], [-5.752, -6.946, 17.088], [-4.986, -4.204, 18.374], [-1.151, -0.622, 18.285], [-8.986, -8.159, 18.251], [-2.982, -6.284, 18.399], [-7.091, -2.405, 18.225], [-6.966, -9.974, 18.146], [-3.904, -1.48, 19.255], [-4.06, -9.088, 19.276], [-8.04, -5.223, 19.179], [-5.025, -6.196, 20.225], [-8.991, -2.43, 20.284], [-8.996, -10.014, 20.224], [-2.911, -4.404, 20.321], [-7.071, -0.47, 20.14], [-6.964, -8.129, 20.141], [-6.126, -3.336, 21.191], [-2.061, 0.524, 21.352], [-9.872, -7.231, 21.312], [-8.992, -4.2, 22.36], [-5.04, -0.608, 22.001], [-5.054, -8.133, 22.184], [-7.096, -6.19, 22.059], [-2.989, -2.411, 22.155], [-11.16, -10.106, 22.163]]}}, {"contact_face": "(100)", "contact_strains_percent": [3.3, -3.5], "area_angstrom2": 91.5, "formula": "Ga24In25La24P53Pt41", "electron_barrier_eV": 0.59, "hole_barrier_eV": 1.14, "interface_energy_J_per_m2": 0.26, "rough_electron_barriers_at_the_semiconductors_upper_and_lower_faces_from_the_field_in_its_middle_eV": [0.38, 0.8], "k_mesh": [6, 2, 1], "largest_force_eV_per_angstrom": 0.054, "relaxation_settled": true, "thickest_mixed_layer_angstrom": 2.2, "contact_atoms": 65, "contact_atoms_over_3.6_angstrom_from_the_semiconductors": 36, "structure_from_the_learned_potential": {"lattice_angstrom": [[0.0, 5.714, 0.0], [-16.008, 0.0, 0.0], [1.089, 0.696, 40.522]], "species": ["Pt", "Pt", "Pt", "Pt", "Pt", "Pt", "La", "La", "La", "P", "Pt", "Pt", "P", "Pt", "Pt", "Pt", "La", "La", "In", "La", "In", "In", "P", "P", "In", "Ga", "P", "P", "P", "P", "Ga", "Ga", "Ga", "In", "In", "In", "P", "In", "P", "P", "P", "Ga", "P", "Ga", "P", "Ga", "P", "Ga", "P", "P", "In", "P", "In", "P", "In", "P", "In", "Ga", "P", "Ga", "P", "Ga", "P", "Ga", "P", "P", "In", "P", "In", "P", "In", "P", "In", "Ga", "P", "Ga", "P", "Ga", "P", "Ga", "P", "P", "In", "P", "In", "P", "In", "P", "In", "Ga", "P", "Ga", "P", "Ga", "P", "Ga", "P", "P", "P", "P", "P", "In", "In", "In", "In", "Ga", "Ga", "Ga", "P", "Ga", "P", "P", "P", "La", "P", "P", "In", "La", "La", "P", "P", "P", "Pt", "Pt", "Pt", "Pt", "Pt", "Pt", "La", "La", "La", "Pt", "Pt", "Pt", "Pt", "Pt", "Pt", "La", "La", "La", "Pt", "Pt", "Pt", "Pt", "Pt", "Pt", "La", "La", "La", "Pt", "Pt", "Pt", "Pt", "Pt", "Pt", "La", "La", "La", "Pt", "Pt", "Pt", "Pt", "Pt", "Pt", "La", "La", "La"], "cartesian_positions_angstrom": [[-10.901, 1.361, -16.742], [-0.26, 1.384, -16.475], [-8.242, 1.328, -16.508], [-13.53, 1.373, -16.482], [-2.872, 1.196, -16.332], [-5.636, 1.089, -16.295], [-1.589, 3.983, -15.191], [-12.332, 4.214, -15.245], [-6.972, 4.292, -14.891], [-14.84, 2.27, -14.713], [-9.745, 2.743, -14.715], [-9.796, 5.727, -14.69], [-4.144, 0.432, -14.572], [-14.938, 5.572, -14.598], [-4.339, 2.765, -14.421], [-3.521, 4.877, -12.751], [-1.058, 0.934, -12.754], [-12.39, 1.316, -12.695], [-14.934, 3.917, -12.533], [-8.186, 1.439, -12.544], [-10.069, 4.222, -12.541], [-5.234, 3.091, -11.862], [-7.614, 4.331, -11.809], [-12.444, 4.128, -11.722], [-1.559, 3.786, -11.31], [-3.89, 5.78, -10.364], [-10.096, 1.171, -10.231], [-14.108, 1.268, -10.207], [-5.954, 1.339, -10.097], [-1.931, 1.56, -9.982], [-7.989, 5.615, -9.834], [-12.175, 5.567, -9.814], [-0.068, 5.686, -9.835], [-10.019, 2.727, -8.143], [-14.05, 2.754, -8.108], [-5.903, 2.868, -8.039], [-4.001, 4.559, -8.129], [-2.067, 2.976, -7.884], [-7.999, 4.313, -7.928], [-12.022, 4.288, -7.908], [-15.992, 4.388, -7.908], [-12.006, 0.0, -6.003], [-14.007, 1.308, -6.003], [-8.004, 0.0, -6.003], [-10.005, 1.308, -6.003], [-4.002, 0.0, -6.003], [-6.003, 1.308, -6.003], [-0.0, 0.0, -6.003], [-2.001, 1.308, -6.003], [-12.006, 4.406, -4.002], [-14.007, 2.857, -4.002], [-8.004, 4.406, -4.002], [-10.005, 2.857, -4.002], [-4.002, 4.406, -4.002], [-6.003, 2.857, -4.002], [-0.0, 4.406, -4.002], [-2.001, 2.857, -4.002], [-12.006, 0.0, -2.001], [-14.007, 1.308, -2.001], [-8.004, 0.0, -2.001], [-10.005, 1.308, -2.001], [-4.002, 0.0, -2.001], [-6.003, 1.308, -2.001], [-0.0, 0.0, -2.001], [-2.001, 1.308, -2.001], [-12.006, 4.406, 0.0], [-14.007, 2.857, 0.0], [-8.004, 4.406, 0.0], [-10.005, 2.857, 0.0], [-4.002, 4.406, 0.0], [-6.003, 2.857, 0.0], [-0.0, 4.406, 0.0], [-2.001, 2.857, 0.0], [-12.006, 0.0, 2.001], [-14.007, 1.308, 2.001], [-8.004, 0.0, 2.001], [-10.005, 1.308, 2.001], [-4.002, 0.0, 2.001], [-6.003, 1.308, 2.001], [-0.0, 0.0, 2.001], [-2.001, 1.308, 2.001], [-12.006, 4.406, 4.002], [-14.007, 2.857, 4.002], [-8.004, 4.406, 4.002], [-10.005, 2.857, 4.002], [-4.002, 4.406, 4.002], [-6.003, 2.857, 4.002], [-0.0, 4.406, 4.002], [-2.001, 2.857, 4.002], [-12.006, 0.0, 6.003], [-14.007, 1.308, 6.003], [-8.004, 0.0, 6.003], [-10.005, 1.308, 6.003], [-4.002, 0.0, 6.003], [-6.003, 1.308, 6.003], [-0.0, 0.0, 6.003], [-2.001, 1.308, 6.003], [-4.009, 4.336, 7.923], [-7.991, 4.384, 7.953], [-15.981, 4.364, 8.009], [-12.06, 4.38, 8.052], [-10.014, 2.903, 7.944], [-1.965, 2.833, 8.014], [-6.025, 2.778, 8.078], [-14.038, 2.748, 8.092], [-4.005, 5.682, 9.796], [-8.102, 5.662, 9.889], [-11.892, 5.744, 9.973], [-9.97, 1.477, 9.993], [-0.09, 5.532, 10.052], [-1.974, 1.357, 10.052], [-6.043, 1.288, 10.15], [-14.089, 1.264, 10.206], [-11.985, 2.638, 11.722], [-3.648, 4.604, 11.854], [-8.842, 4.644, 11.97], [-0.198, 2.226, 11.908], [-3.965, 1.778, 12.408], [-7.958, 1.832, 12.465], [-10.936, 5.237, 12.475], [-15.685, 4.862, 12.404], [-5.734, 4.66, 12.622], [-11.077, 1.079, 14.109], [-0.561, 0.657, 14.073], [-0.497, 3.522, 14.259], [-5.91, 0.492, 14.393], [-11.244, 3.761, 14.358], [-5.889, 3.246, 14.418], [-13.789, 5.374, 14.622], [-3.127, 4.735, 14.863], [-8.518, 4.828, 15.065], [-1.892, 1.96, 16.09], [-12.552, 2.149, 16.198], [-9.866, 2.174, 16.254], [-4.526, 1.875, 16.314], [-7.218, 1.915, 16.332], [-15.232, 2.009, 16.199], [-0.427, 4.866, 17.067], [-11.292, 5.0, 17.202], [-5.786, 4.785, 17.287], [-13.884, 0.605, 18.099], [-8.601, 0.568, 18.195], [-3.081, 0.5, 18.152], [-13.93, 3.455, 18.163], [-8.487, 3.468, 18.218], [-3.113, 3.391, 18.149], [-0.556, 1.998, 19.051], [-11.208, 2.105, 19.1], [-5.801, 1.942, 19.156], [-12.531, 4.916, 20.042], [-7.165, 4.873, 20.18], [-1.839, 4.82, 20.167], [-15.194, 4.896, 20.161], [-9.853, 4.882, 20.159], [-4.489, 4.805, 20.122], [-13.907, 2.026, 21.112], [-8.494, 2.019, 21.112], [-3.134, 1.911, 21.21], [-11.28, 3.482, 22.012], [-5.722, 3.38, 22.138], [-0.584, 3.438, 22.15], [-11.286, 0.578, 22.051], [-5.775, 0.521, 22.139], [-0.521, 0.541, 22.165], [-13.896, 4.871, 23.036], [-8.451, 4.886, 23.036], [-3.252, 4.757, 23.186]]}, "structure_relaxed_in_r2scan": {"lattice_angstrom": [[0.0, 5.714, 0.0], [-16.008, 0.0, 0.0], [1.031, 0.728, 40.479]], "species": ["Pt", "Pt", "Pt", "Pt", "Pt", "Pt", "La", "La", "La", "P", "Pt", "Pt", "P", "Pt", "Pt", "Pt", "La", "La", "In", "La", "In", "In", "P", "P", "In", "Ga", "P", "P", "P", "P", "Ga", "Ga", "Ga", "In", "In", "In", "P", "In", "P", "P", "P", "Ga", "P", "Ga", "P", "Ga", "P", "Ga", "P", "P", "In", "P", "In", "P", "In", "P", "In", "Ga", "P", "Ga", "P", "Ga", "P", "Ga", "P", "P", "In", "P", "In", "P", "In", "P", "In", "Ga", "P", "Ga", "P", "Ga", "P", "Ga", "P", "P", "In", "P", "In", "P", "In", "P", "In", "Ga", "P", "Ga", "P", "Ga", "P", "Ga", "P", "P", "P", "P", "P", "In", "In", "In", "In", "Ga", "Ga", "Ga", "P", "Ga", "P", "P", "P", "La", "P", "P", "In", "La", "La", "P", "P", "P", "Pt", "Pt", "Pt", "Pt", "Pt", "Pt", "La", "La", "La", "Pt", "Pt", "Pt", "Pt", "Pt", "Pt", "La", "La", "La", "Pt", "Pt", "Pt", "Pt", "Pt", "Pt", "La", "La", "La", "Pt", "Pt", "Pt", "Pt", "Pt", "Pt", "La", "La", "La", "Pt", "Pt", "Pt", "Pt", "Pt", "Pt", "La", "La", "La"], "cartesian_positions_angstrom": [[-10.808, 1.363, -16.797], [-0.177, 1.307, -16.521], [-8.173, 1.317, -16.474], [-13.445, 1.397, -16.521], [-2.79, 1.242, -16.337], [-5.579, 1.06, -16.327], [-1.507, 3.976, -15.185], [-12.302, 4.221, -15.227], [-6.98, 4.242, -14.912], [-14.76, 2.21, -14.744], [-9.718, 2.709, -14.728], [-9.79, 5.762, -14.681], [-4.076, 0.429, -14.642], [-14.83, 5.54, -14.661], [-4.346, 2.694, -14.361], [-3.508, 4.897, -12.84], [-0.959, 0.945, -12.801], [-12.421, 1.304, -12.698], [-14.91, 3.875, -12.62], [-8.174, 1.44, -12.517], [-10.115, 4.204, -12.609], [-5.278, 3.2, -11.828], [-7.671, 4.333, -11.82], [-12.471, 4.096, -11.706], [-1.514, 3.799, -11.34], [-3.966, 5.756, -10.414], [-10.101, 1.164, -10.222], [-14.133, 1.251, -10.183], [-5.997, 1.359, -10.108], [-1.971, 1.578, -10.02], [-7.997, 5.596, -9.811], [-12.198, 5.56, -9.811], [-0.128, 5.69, -9.833], [-10.029, 2.718, -8.151], [-14.07, 2.756, -8.116], [-5.899, 2.864, -8.045], [-4.006, 4.566, -8.12], [-2.086, 2.958, -7.906], [-8.014, 4.292, -7.904], [-12.03, 4.277, -7.896], [-16.018, 4.385, -7.899], [-12.006, 0.0, -6.003], [-14.007, 1.308, -6.003], [-8.004, 0.0, -6.003], [-10.005, 1.308, -6.003], [-4.002, 0.0, -6.003], [-6.003, 1.308, -6.003], [0.0, 0.0, -6.003], [-2.001, 1.308, -6.003], [-12.006, 4.406, -4.002], [-14.007, 2.857, -4.002], [-8.004, 4.406, -4.002], [-10.005, 2.857, -4.002], [-4.002, 4.406, -4.002], [-6.003, 2.857, -4.002], [0.0, 4.406, -4.002], [-2.001, 2.857, -4.002], [-12.006, 0.0, -2.001], [-14.007, 1.308, -2.001], [-8.004, 0.0, -2.001], [-10.005, 1.308, -2.001], [-4.002, 0.0, -2.001], [-6.003, 1.308, -2.001], [0.0, 0.0, -2.001], [-2.001, 1.308, -2.001], [-12.006, 4.406, 0.0], [-14.007, 2.857, 0.0], [-8.004, 4.406, 0.0], [-10.005, 2.857, 0.0], [-4.002, 4.406, 0.0], [-6.003, 2.857, 0.0], [0.0, 4.406, 0.0], [-2.001, 2.857, 0.0], [-12.006, 0.0, 2.001], [-14.007, 1.308, 2.001], [-8.004, 0.0, 2.001], [-10.005, 1.308, 2.001], [-4.002, 0.0, 2.001], [-6.003, 1.308, 2.001], [0.0, 0.0, 2.001], [-2.001, 1.308, 2.001], [-12.006, 4.406, 4.002], [-14.007, 2.857, 4.002], [-8.004, 4.406, 4.002], [-10.005, 2.857, 4.002], [-4.002, 4.406, 4.002], [-6.003, 2.857, 4.002], [0.0, 4.406, 4.002], [-2.001, 2.857, 4.002], [-12.006, 0.0, 6.003], [-14.007, 1.308, 6.003], [-8.004, 0.0, 6.003], [-10.005, 1.308, 6.003], [-4.002, 0.0, 6.003], [-6.003, 1.308, 6.003], [0.0, 0.0, 6.003], [-2.001, 1.308, 6.003], [-4.001, 4.332, 7.925], [-7.979, 4.38, 7.958], [-15.985, 4.372, 8.001], [-12.044, 4.378, 8.021], [-10.006, 2.888, 7.969], [-1.96, 2.825, 8.031], [-6.008, 2.771, 8.097], [-14.035, 2.762, 8.093], [-3.983, 5.672, 9.818], [-8.073, 5.67, 9.9], [-11.9, 5.66, 10.023], [-9.974, 1.442, 10.007], [-0.06, 5.531, 10.06], [-1.956, 1.343, 10.071], [-6.008, 1.298, 10.178], [-14.141, 1.308, 10.213], [-12.026, 2.626, 11.685], [-3.664, 4.663, 11.924], [-8.753, 4.675, 11.978], [-0.122, 2.292, 11.861], [-3.864, 1.844, 12.431], [-7.954, 1.876, 12.483], [-10.882, 5.179, 12.534], [-15.626, 4.894, 12.404], [-5.786, 4.705, 12.635], [-11.105, 1.048, 14.106], [-0.547, 0.687, 14.016], [-0.54, 3.534, 14.218], [-5.891, 0.546, 14.379], [-11.186, 3.697, 14.336], [-5.869, 3.268, 14.402], [-13.776, 5.32, 14.665], [-3.129, 4.797, 14.927], [-8.518, 4.889, 15.083], [-1.929, 1.932, 16.027], [-12.578, 2.106, 16.173], [-9.89, 2.121, 16.246], [-4.564, 1.921, 16.345], [-7.248, 1.955, 16.285], [-15.283, 2.019, 16.186], [-0.439, 4.893, 17.082], [-11.286, 4.99, 17.178], [-5.806, 4.813, 17.26], [-13.907, 0.63, 18.093], [-8.581, 0.601, 18.185], [-3.076, 0.538, 18.139], [-13.927, 3.469, 18.113], [-8.514, 3.488, 18.177], [-3.063, 3.417, 18.117], [-0.547, 2.024, 19.078], [-11.217, 2.096, 19.068], [-5.807, 1.979, 19.102], [-12.55, 4.928, 20.0], [-7.186, 4.874, 20.15], [-1.867, 4.863, 20.161], [-15.214, 4.895, 20.126], [-9.87, 4.906, 20.11], [-4.514, 4.824, 20.066], [-13.909, 2.042, 21.103], [-8.47, 2.049, 21.085], [-3.163, 1.938, 21.19], [-11.274, 3.492, 21.944], [-5.729, 3.401, 22.111], [-0.594, 3.481, 22.127], [-11.302, 0.606, 21.993], [-5.804, 0.526, 22.102], [-0.551, 0.573, 22.118], [-13.886, 4.872, 23.026], [-8.479, 4.931, 22.998], [-3.255, 4.776, 23.183]]}}], "notes_on_the_results": {"notes": ["in cells 1 and 3 the two interfaces together are rich in the semiconductor's anions, as the search could choose among a face's endings and add atoms; a real contact with fewer to draw on could have another barrier", "in all of its cells the two crystals have mixed, so the interface isn't abrupt: the barrier there is that of the mixed layer found, and not of the contact's own crystal and face, and the interface energy includes the heat of that reaction, as far as this thin cell and short search let it go", "the search could add or remove atoms at the chemical potentials given, as if from a reservoir, and the interface energy includes what that gained; had the two crystals been their only source, with pure elements left over or the alloy's proportions shifted, the same cells would give 0.77 J/m², or less if those elements reacted in turn"]}, "run_times": ["structure search with the learned potential PET-MAD, 3 runs (88 to 167 atoms): 399 to 934 s each on 16 vCPUs (AMD EPYC).", "r²SCAN relaxation of a contact's cell in our DFT code (88 atoms): 64 s on 16 vCPUs (AMD EPYC).", "r²SCAN single point of a contact's cell in our DFT code (88 atoms): 100 s on 16 vCPUs (AMD EPYC).", "r²SCAN single point of the bulk semiconductor in our DFT code (4 atoms): 11 s on 16 vCPUs (Intel Xeon).", "r²SCAN single points of the bulk references in our DFT code, 5 runs (1 to 6 atoms): 6 to 23 s each on 8 vCPUs (AMD EPYC, Intel Xeon).", "r²SCAN single points of the bulk references in our DFT code, 2 runs (1 to 4 atoms): 4 to 7 s each on 16 vCPUs (AMD EPYC).", "r²SCAN relaxation of a contact's cell in our DFT code, 2 runs (164 to 167 atoms): 146 to 189 s each on 32 vCPUs (AMD EPYC).", "r²SCAN single point of a contact's cell in our DFT code, 2 runs (164 to 167 atoms): 89 to 133 s each on 32 vCPUs (AMD EPYC)."]}